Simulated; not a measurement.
{"material": "amorphous SiO₂/largely crystalline HfO₂ with an oxide layer of 75% Mg and 25% Ta", "family": "dipole layers between amorphous silica and largely crystalline hafnia", "design": {"dopant": "Mg", "codopant": "Ta", "share": 25}, "added_cations_1e14_per_cm2": {"Mg": 5.44, "Ta": 1.81}, "method": "Learned potentials made this structure. NEP89 quenched the two films, and PET-MAD relaxed them, and then, with every mass set to 25 u, melted the middle of the stack at 5000 K, held it at 3200 K for 4.5 ps, cooled it to 1400 K in 9 ps and then to 100 K, and relaxed it. r²SCAN at 500 eV (PAW, Γ point, dipole correction) then relaxed it for up to 12 steps, towards 0.12 eV/Å. Atoms tagged 0 stayed where the potentials put them, and those tagged 2 moved as one body. The undoped stacks' and crystalline oxides' values were calculated beforehand in the DFT code, with the same PAW files. A threshold shift is the vacuum step of a blank, which is the same stack with a layer of HfO₂, less this stack's.", "check_against_measurements": "This method missed its check: for six elements, differences between mean shifts were 0.32 V off, where 0.25 was allowed and predicting no change gives 0.44. That supports a large change's direction, and not its size. The other quantities are unchecked.", "limits": "There is no silicon channel, gate metal or fixed charge, and the layer was put at the interface by hand. The potentials have no explicit long-range electrostatics. PET-MAD's energies favour large dipoles more than r²SCAN's do, so it probably exaggerates differences between layers. The slab's free faces can set its gap. The melt's height is fixed by an assumed volume for each oxide, which the added thickness mostly repeats.", "note": "This is one small glass. Its step scatters from glass to glass by 0.6 to 1.2 V, depending on the layer, so only the mean of many is a prediction. A state's shares are as the DFT code divides it among the atoms, and another division would give other shares.", "zero_of_the_shifts": "The blank only adds HfO₂ to HfO₂, which should shift nothing, yet its vacuum step lies 0.26 ± 0.05 V from that of the stack with no layer, for an unknown cause. So the zero of these shifts is unsure by about that much, and those from the blank were mostly more negative than the measured ones.", "threshold_shift_of_all_cells_V": {"mean": -0.267, "standard_error": 0.081, "cells": 128, "mean_from_the_stack_with_no_layer": -0.003}, "r2SCAN": {"vacuum_step_hafnia_less_silica_eV": 0.29, "slab_gap_eV": 3.892, "highest_filled_state_shares": {"O": 0.95, "Si": 0.0, "Hf": 0.05, "Ta": 0.0, "Mg": 0.0}, "lowest_empty_state_shares": {"O": 0.69, "Si": 0.19, "Hf": 0.02, "Ta": 0.01, "Mg": 0.09}, "threshold_shift_V": -1.206, "largest_force_left_eV_per_angstrom": 0.082, "dopants": {"Mg": {"effective_coordination_number": 4.15, "oxygen_bond_angstrom": 2.014, "share_of_its_oxygens_on_Si": 0.57, "share_of_its_oxygens_on_Hf": 0.57}, "Ta": {"effective_coordination_number": 5.17, "oxygen_bond_angstrom": 1.949, "share_of_its_oxygens_on_Si": 0.0, "share_of_its_oxygens_on_Hf": 0.89}}, "Si_O_Si_bridges": 43, "oxygens_on_one_Si": 11, "O_O_bonds": 0}, "structure_from_the_learned_potentials": {"cell_angstrom": [10.5, 10.5, 29.0], "elements": "O O O O O O O O O O Si O O Si O Si O Si Si Si O O Si O Si Si O O O O O O O O O Si Si Si Si O O O O Si Si Si Si O O O O O O Si O Si Si Si O Si Si O O O Si O O O O O O O O O Hf O O Hf O O O O Hf Hf O Hf Hf O O O O O O O Hf Hf Hf O O O Hf O O O O Hf O O O O O Hf Hf O O O O Hf O O O Hf Hf O O Hf Hf O O O Hf O Hf O O Hf Hf O Hf O Hf O O O Ta O O Mg O Mg O Mg Mg Ta O Mg O O O O O Mg O", "tags": "1111110101100110011011001100011111101000000011001010110101000101010000002122121222221111211211111221122111122212122222112121221122222111112122111111111111111111111", "positions_angstrom": [[1.873, 4.881, 11.85], [3.32, 6.55, 13.472], [9.441, 9.877, 10.931], [1.256, 0.564, 10.318], [9.75, 4.933, 11.315], [9.981, 2.63, 16.14], [4.453, 9.65, 6.982], [8.449, 1.365, 14.193], [8.537, 1.467, 6.533], [8.642, 7.214, 10.724], [3.297, 5.508, 12.176], [7.376, 3.233, 5.22], [0.946, 4.693, 7.222], [3.706, 2.748, 12.864], [5.644, 0.022, 10.788], [6.876, 3.673, 9.144], [5.668, 2.308, 6.745], [5.976, 9.116, 11.648], [1.577, 2.179, 10.594], [7.638, 4.477, 6.261], [7.475, 4.782, 10.153], [6.948, 2.118, 9.684], [7.037, 1.801, 6.005], [3.736, 7.984, 9.041], [2.087, 1.062, 14.628], [10.426, 10.304, 9.733], [4.227, 7.091, 6.634], [0.634, 2.072, 6.813], [2.06, 8.692, 7.115], [7.468, 9.106, 12.247], [4.215, 4.249, 12.666], [3.998, 6.12, 10.843], [8.502, 8.775, 15.136], [0.564, 2.832, 11.608], [0.29, 5.718, 13.491], [10.15, 5.696, 7.246], [8.88, 8.515, 11.627], [1.544, 3.213, 7.551], [5.978, 0.838, 9.392], [6.539, 0.26, 5.628], [0.088, 8.867, 8.948], [5.784, 6.479, 8.61], [7.687, 3.846, 7.759], [4.573, 2.698, 7.871], [3.67, 6.131, 15.12], [4.818, 7.036, 9.795], [0.469, 8.68, 7.366], [9.09, 5.178, 6.12], [5.872, 7.887, 10.655], [5.279, 3.87, 8.786], [3.456, 7.631, 15.767], [10.352, 9.984, 6.59], [3.085, 2.054, 11.416], [9.794, 2.198, 14.579], [9.738, 0.863, 8.72], [0.33, 4.38, 12.427], [5.798, 6.813, 7.003], [8.874, 5.658, 10.227], [4.536, 1.378, 8.827], [9.944, 0.983, 7.12], [3.575, 8.362, 7.452], [5.152, 5.554, 15.082], [6.461, 5.6, 6.174], [2.5, 2.531, 13.94], [6.073, 9.755, 6.845], [4.944, 1.77, 13.23], [9.519, 5.755, 8.739], [6.605, 8.215, 6.693], [3.15, 3.108, 7.21], [6.627, 10.364, 8.26], [1.504, 2.949, 9.139], [10.481, 7.232, 6.848], [4.625, 1.358, 21.962], [5.342, 5.392, 17.878], [1.123, 8.079, 23.352], [1.12, 9.333, 21.769], [0.844, 5.408, 17.931], [6.372, 5.494, 22.252], [4.63, 0.463, 18.125], [1.125, 6.607, 21.964], [6.371, 4.12, 23.722], [8.119, 9.335, 21.769], [9.872, 5.496, 22.252], [4.625, 2.827, 23.354], [2.844, 5.33, 20.054], [1.174, 4.118, 19.62], [6.777, 5.117, 16.167], [1.246, 2.86, 17.902], [8.122, 6.61, 21.962], [9.83, 10.386, 20.086], [9.943, 2.776, 19.643], [1.126, 4.081, 21.772], [6.37, 10.473, 20.195], [6.89, 7.243, 16.744], [1.844, 7.115, 17.288], [9.996, 1.628, 18.016], [2.84, 1.495, 18.222], [2.874, 1.68, 23.78], [2.872, 4.12, 23.73], [6.16, 2.902, 19.518], [8.072, 3.79, 19.614], [9.868, 1.681, 23.779], [2.874, 6.931, 23.78], [8.014, 5.119, 18.039], [0.52, 7.488, 15.893], [8.046, 9.506, 19.655], [9.857, 5.201, 20.175], [6.372, 9.371, 23.727], [8.123, 1.363, 21.954], [4.623, 6.609, 21.96], [2.901, 0.058, 20.095], [9.87, 0.245, 22.253], [4.502, 4.15, 19.5], [6.371, 6.928, 23.779], [9.872, 6.931, 23.778], [4.629, 9.334, 21.767], [4.62, 4.082, 21.771], [2.872, 0.245, 22.252], [1.048, 0.312, 18.192], [6.378, 8.964, 18.292], [1.122, 1.358, 21.969], [4.592, 9.442, 19.52], [4.624, 8.079, 23.352], [0.382, 7.87, 18.626], [2.873, 9.372, 23.721], [8.123, 2.829, 23.348], [6.021, 1.924, 17.67], [8.68, 10.047, 17.668], [8.123, 4.087, 21.766], [6.377, 1.678, 23.777], [8.122, 8.079, 23.353], [9.871, 4.122, 23.723], [6.375, 0.242, 22.251], [6.457, 5.351, 20.153], [0.411, 0.923, 14.397], [1.193, 9.384, 19.572], [9.726, 6.928, 14.531], [8.023, 2.109, 18.203], [1.123, 2.83, 23.356], [2.553, 1.131, 16.137], [2.874, 5.492, 22.257], [9.868, 9.372, 23.724], [2.872, 2.812, 19.813], [5.0, 7.482, 19.65], [7.373, 9.229, 16.574], [6.495, 3.076, 16.009], [8.336, 5.646, 15.069], [3.962, 0.319, 12.21], [9.794, 8.354, 12.943], [6.509, 1.715, 14.559], [4.28, 2.978, 17.751], [9.347, 10.084, 13.933], [3.472, 8.612, 14.066], [6.416, 6.792, 18.712], [10.145, 3.466, 13.701], [1.073, 4.084, 16.396], [2.832, 8.519, 18.53], [6.436, 0.258, 16.018], [8.148, 7.531, 19.392], [4.831, 9.146, 12.75], [2.523, 5.323, 15.919], [9.624, 6.374, 18.664], [2.686, 10.358, 13.716]]}, "structure_after_r2SCAN": {"cell_angstrom": [10.5, 10.5, 29.0], "elements": "O O O O O O O O O O Si O O Si O Si O Si Si Si O O Si O Si Si O O O O O O O O O Si Si Si Si O O O O Si Si Si Si O O O O O O Si O Si Si Si O Si Si O O O Si O O O O O O O O O Hf O O Hf O O O O Hf Hf O Hf Hf O O O O O O O Hf Hf Hf O O O Hf O O O O Hf O O O O O Hf Hf O O O O Hf O O O Hf Hf O O Hf Hf O O O Hf O Hf O O Hf Hf O Hf O Hf O O O Ta O O Mg O Mg O Mg Mg Ta O Mg O O O O O Mg O", "tags": "1111110101100110011011001100011111101000000011001010110101000101010000002122121222221111211211111221122111122212122222112121221122222111112122111111111111111111111", "positions_angstrom": [[1.84, 4.856, 11.742], [3.213, 6.583, 13.343], [9.291, 9.907, 10.83], [1.204, 0.548, 10.338], [9.7, 4.896, 11.281], [9.671, 2.539, 15.982], [4.453, 9.65, 6.982], [8.385, 1.459, 13.836], [8.537, 1.467, 6.533], [8.585, 7.21, 10.671], [3.25, 5.508, 12.096], [7.376, 3.233, 5.22], [0.946, 4.693, 7.222], [3.682, 2.757, 12.737], [5.641, -0.001, 10.76], [6.876, 3.673, 9.144], [5.668, 2.308, 6.745], [5.938, 9.105, 11.65], [1.525, 2.174, 10.587], [7.638, 4.477, 6.261], [7.441, 4.798, 10.138], [6.952, 2.116, 9.675], [7.037, 1.801, 6.005], [3.736, 7.984, 9.041], [1.988, 1.079, 14.437], [10.391, 10.299, 9.731], [4.227, 7.091, 6.634], [0.634, 2.072, 6.813], [2.06, 8.692, 7.115], [7.432, 9.08, 12.237], [4.184, 4.258, 12.552], [3.953, 6.082, 10.75], [8.452, 8.826, 14.925], [0.497, 2.82, 11.595], [0.264, 5.808, 13.351], [10.15, 5.696, 7.246], [8.823, 8.525, 11.548], [1.544, 3.213, 7.551], [5.978, 0.838, 9.392], [6.539, 0.26, 5.628], [0.088, 8.867, 8.948], [5.784, 6.479, 8.61], [7.687, 3.846, 7.759], [4.573, 2.698, 7.871], [3.574, 6.142, 14.995], [4.809, 7.025, 9.785], [0.469, 8.68, 7.366], [9.09, 5.178, 6.12], [5.843, 7.866, 10.667], [5.279, 3.87, 8.786], [3.395, 7.634, 15.661], [10.352, 9.984, 6.59], [3.054, 2.065, 11.301], [9.704, 2.208, 14.412], [9.738, 0.863, 8.72], [0.328, 4.417, 12.383], [5.798, 6.813, 7.003], [8.843, 5.657, 10.213], [4.536, 1.378, 8.827], [9.944, 0.983, 7.12], [3.575, 8.362, 7.452], [5.056, 5.583, 14.841], [6.461, 5.6, 6.174], [2.461, 2.536, 13.778], [6.073, 9.755, 6.845], [4.916, 1.773, 13.054], [9.519, 5.755, 8.739], [6.605, 8.215, 6.693], [3.15, 3.108, 7.21], [6.627, 10.364, 8.26], [1.504, 2.949, 9.139], [10.481, 7.232, 6.848], [4.378, 1.526, 21.637], [5.14, 5.523, 17.559], [0.876, 8.247, 23.026], [0.873, 9.501, 21.443], [0.539, 5.473, 17.582], [6.124, 5.662, 21.926], [4.424, 0.579, 17.827], [0.878, 6.775, 21.639], [6.124, 4.288, 23.396], [7.872, 9.503, 21.444], [9.625, 5.664, 21.926], [4.377, 2.995, 23.028], [2.581, 5.528, 19.643], [0.918, 4.239, 19.295], [6.691, 5.172, 15.919], [1.013, 2.936, 17.621], [7.875, 6.778, 21.636], [9.589, 10.565, 19.731], [9.731, 2.906, 19.412], [0.878, 4.25, 21.446], [6.142, 10.634, 19.858], [6.719, 7.324, 16.432], [1.718, 7.136, 17.128], [9.754, 1.642, 17.866], [2.62, 1.616, 17.975], [2.627, 1.848, 23.454], [2.625, 4.289, 23.405], [5.916, 3.081, 19.239], [7.863, 3.903, 19.348], [9.62, 1.849, 23.454], [2.627, 7.099, 23.454], [7.813, 5.189, 17.743], [0.516, 7.629, 15.663], [7.804, 9.637, 19.341], [9.608, 5.345, 19.856], [6.125, 9.539, 23.402], [7.876, 1.531, 21.628], [4.375, 6.778, 21.635], [2.674, 0.216, 19.772], [9.623, 0.413, 21.927], [4.253, 4.305, 19.18], [6.124, 7.097, 23.453], [9.625, 7.099, 23.452], [4.381, 9.502, 21.441], [4.372, 4.25, 21.445], [2.625, 0.413, 21.926], [0.854, 0.382, 17.89], [6.164, 9.085, 17.963], [0.874, 1.526, 21.643], [4.37, 9.573, 19.223], [4.377, 8.247, 23.026], [0.207, 7.931, 18.374], [2.626, 9.54, 23.395], [7.875, 2.997, 23.022], [5.802, 2.04, 17.459], [8.484, 10.147, 17.371], [7.875, 4.255, 21.44], [6.13, 1.846, 23.451], [7.874, 8.248, 23.027], [9.624, 4.291, 23.398], [6.128, 0.41, 21.926], [6.25, 5.516, 19.837], [0.319, 0.951, 14.201], [0.984, 9.484, 19.271], [9.688, 7.027, 14.381], [7.783, 2.143, 18.061], [0.875, 2.999, 23.03], [2.427, 1.141, 15.937], [2.626, 5.661, 21.931], [9.62, 9.54, 23.399], [2.643, 2.984, 19.54], [4.801, 7.624, 19.354], [7.2, 9.292, 16.273], [6.388, 3.132, 15.788], [8.296, 5.721, 14.884], [3.908, 0.313, 12.113], [9.829, 8.413, 12.786], [6.465, 1.778, 14.341], [4.067, 3.098, 17.474], [9.274, 10.148, 13.739], [3.355, 8.642, 13.995], [6.197, 6.923, 18.402], [10.301, 3.557, 13.778], [0.816, 4.141, 16.069], [2.638, 8.624, 18.298], [6.266, 0.262, 15.633], [7.946, 7.669, 19.038], [4.777, 9.157, 12.723], [2.404, 5.336, 15.751], [9.392, 6.484, 18.332], [2.578, 10.368, 13.528]]}, "run_times": ["melt and quench of 2 cells with the learned potential PET-MAD, 64 runs (163 atoms): 2,509 to 5,820 s each on 4 vCPUs (AMD EPYC, Intel Xeon).", "r²SCAN relaxation, 128 runs (163 atoms): 96 to 949 s each on 16 vCPUs (AMD EPYC, Intel Xeon).", "HSE06 single point, 4 runs (163 atoms): 372 to 1,101 s each on 16 vCPUs (AMD EPYC, Intel Xeon)."]}